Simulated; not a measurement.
{"formula": "RbTl2I3", "space_group": "I4/mmm", "property": "relaxed structure and formation energy", "method": {"name": "r²SCAN+rVV10", "program": "our DFT code"}, "notes": ["A learned potential took the relaxation's first steps, and DFT finished it. No distortion of lower symmetry was looked for, except any that an order of spins or orbitals brings, so the crystal may be unstable against one.", "The values with spin–orbit coupling rest on a further run, with no atom moved. All the others leave it out. In our tests on six compounds, our DFT code and VASP differed by 0.01 eV per atom on average in the coupling's effect on the formation energy.", "The hull is built from a list of measured and predicted phases of these elements, in the same method. Most of those were relaxed by a learned potential and then loosely by DFT, which in a few left the potential's cell as it was.", "Without spin–orbit coupling, which lowers free atoms of Tl, Pb, Bi and Po, the cohesive energy is too high.", "A label such as I1 counts that element's sites, in the structure's order.", "The formation energy is relative to bcc Rb, hcp Tl and solid I₂.", "Without spin–orbit coupling, the gap in r²SCAN+rVV10 of a halide of Tl or Pb is typically about 10% too narrow.", "With spin–orbit coupling a gap in r²SCAN+rVV10 is usually too narrow, so it needn't be nearer the real one than the gap without."], "values": {"formation_energy_eV_per_atom": -1.033, "energy_above_hull_meV_per_atom": 20, "cohesive_energy_eV_per_atom": 2.68, "band_gap_eV": 2.79, "gap_is_direct": false, "least_direct_gap_eV": 2.82, "density_g_per_cm3": 5.49, "volume_Å3_per_atom": 44.12, "magnetic_order": "none", "formation_energy_with_spin_orbit_eV_per_atom": -0.971, "band_gap_with_spin_orbit_eV": 2.4, "least_direct_gap_with_spin_orbit_eV": 2.4, "dimensions_of_bonding": 3, "is_polar": false, "nearest_neighbours_Å": {"Tl–I": 3.45, "Rb–I": 3.53}, "neighbours": {"Rb": "6 I (4 at 3.53 and 2 at 3.61 Å) [RbI₆ octahedron]", "Tl": "6 I (1 at 3.45, 4 at 3.53 and 1 at 3.54 Å) [TlI₆ octahedron]", "I1": "4 Rb at 3.53 Å and 2 Tl at 3.54 Å", "I2": "5 Tl (1 at 3.45 and 4 at 3.53 Å) and 1 Rb at 3.61 Å"}, "lowest_mixture_of_other_formulas": [{"formula": "TlI", "space_group": "Cmcm", "share_of_atoms": 0.667, "formation_energy_eV_per_atom": -0.724, "structure_is_from": "the Materials Project"}, {"formula": "RbI", "space_group": "Fm-3m", "share_of_atoms": 0.333, "formation_energy_eV_per_atom": -1.71, "structure_is_from": "the Materials Project"}], "energy_above_that_mixture_meV_per_atom": 20}, "structure": {"cell": {"a": 4.996, "c": 21.206}, "sites": [["Rb", "2a", 0, 0, 0], ["Tl", "4e", 0, 0, 0.3331], ["I", "2b", 0, 0, 0.5], ["I", "4e", 0, 0, 0.1702]], "relaxed_in": "r²SCAN+rVV10", "before_relaxation": {"source": "a calculated one, made by putting other elements into a structure from the Materials Project or the Crystallography Open Database and relaxing it with the learned potential PET-OMat", "space_group": "I4/mmm", "cell": {"a": 5.12, "c": 21.734}, "sites": [["Rb", "2a", 0, 0, 0], ["Tl", "4e", 0, 0, 0.3323], ["I", "2b", 0, 0, 0.5], ["I", "4e", 0, 0, 0.171]]}}, "notes_on_the_results": {"notes": ["Through its 6 I, Tl shares edges with 8 Tl, and corners with 5 Tl (Tl–I–Tl 178 to 180°). That count leaves out Rb.", "Another structure of this formula, one from Alexandria in space group Immm, lies 1 meV per atom below the crystal, which counts as a tie, and has nearly the same volume.", "No moments survive from a start with parallel spins.", "The band gap is indirect, from a point near k = (0.46, 0, 0.9) to the zone-boundary point k = (0.5, 0, 0.5). At their nearest, the two edges' k-points lie 0.13 Å⁻¹ apart. The least direct gap lies at the zone-boundary point k = (0.5, 0, 0.5). Here k is in the reciprocal axes of the conventional cell."], "on_the_method": {"known_error": "On compounds with a large volume per atom in our tests, it missed measured formation enthalpies by 0.06 eV per atom and volumes by 1.7% on average. Its competing phases and elements may have used any of our builds. Put on one zero, their energies agreed within 0.13 meV per atom in nine of ten, but about one magnetic run in fifty ended in another state."}}, "run_times": {"relaxation_and_ground_state": ["Our DFT code, r²SCAN+rVV10 single point, 2 runs (6 atoms): 6 s (75 k-points, spin-polarised) and 6 s (25 k-points) on 4 vCPUs (AMD EPYC).", "Our DFT code, r²SCAN+rVV10 relaxation, 2 runs (6 atoms): 12 s (75 k-points, 6 steps) and 13 s (144 k-points, 2 steps) on 4 vCPUs (AMD EPYC).", "Our DFT code, r²SCAN+rVV10 single point with band energies, 3 runs (6 atoms, 75 k-points): from 9 s (bands at 24 k-points) to 12 s (bands at 11 k-points) on 4 vCPUs, summing to 31 s.", "Our DFT code, r²SCAN+rVV10+SOC single point with band energies (6 atoms, 25 k-points, bands at 11 k-points): 15 s on 4 vCPUs (Intel Xeon).", "Our DFT code, r²SCAN+rVV10+SOC single point with band energies (6 atoms, 25 k-points, with a search for the band edges over many further k-points): 7 s on 16 vCPUs (AMD EPYC).", "Together these used 7.4 vCPU-minutes."]}}